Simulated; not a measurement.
{"material": "amorphous Si₀.₈Al₀.₂O₁.₃₈N₀.₃₅ on monolayer MoS₂", "family": "amorphous insulators on monolayer channels", "design": {"channel": "MoS2", "host": "Si", "guest": "Al", "share": 0.2, "nitrogen": 0.2}, "what": "one cell of amorphous Si₀.₈Al₀.₂O₁.₃₈N₀.₃₅", "formula": "Al9N15O61Si35", "method": "Quenched from the melt with the learned potential PET-MAD, which also gave the vibrations, and relaxed with its cell in r²SCAN (our DFT code). The gap with vibrations is from one snapshot, so its difference from the gap at rest is noisy. A gap is at Γ. It passes over one filled level for every 20 anions, and up to as many empty ones that are spread over fewer than ten atoms. The optical permittivity is from r²SCAN in VASP.", "check_against_measurements": {"summary": "This method failed its check, against 20 barriers for holes by photoemission on MoS₂ and WS₂ of one or more layers. A change of insulator was 1.31 eV off (root mean square), where 0.5 was allowed and predicting no change gives 1.28. The values were 1.0 eV off, and the worst, one each of TiO₂ and ZnO, 2.5 eV. Three changes of channel on silica were 0.95 eV off, against 0.57. Six conduction edges by internal photoemission were from 0.4 eV too low to 1.4 eV too high. These figures are from before hydrogen was tethered to the anions in the melt. The channel's gap, which the barrier for electrons subtracts, is unchecked, as are the density, the permittivity and the bonds.", "properties": {}}, "caveats": ["By our own rule, a cell is partly crystallised if its cations' strongest Bragg peak is over half a perfect crystal's. Glassy ones have 0.15 to 0.4 of it, and some lie between.", "The hybrid's gaps of these glasses can miss those of real films by about 2 eV either way. Silica's is 9.9 eV against a measured 8.9 (Afanas'ev and Stesmans, 2000)."], "quench_ps": 13.8, "partly_crystallised": false, "density_g_cm3": 2.29, "optical_permittivity_zz": 2.382, "gap_ev": {"r2scan": 4.24, "hse06": 5.183, "dielectric_dependent_pbe0": 7.479, "dielectric_dependent_pbe0_with_vibrations": 8.026}, "cations": {"Al": {"anions_around": 3.889, "median_bond_angstrom": 1.798}, "Si": {"anions_around": 3.971, "median_bond_angstrom": 1.638}}, "largest_force_left_ev_angstrom": 0.048, "structure_from_learned_potential": {"lattice_angstrom": [[12.07, 0.0, 0.0], [0.0, 12.07, 0.0], [0.0, 0.0, 12.07]], "sites_fractional": [["O", 0.4149, 0.7714, 0.3074], ["O", 0.3939, 0.0804, 0.8433], ["O", 0.7691, 0.5401, 0.7416], ["N", 0.2457, 0.9449, 0.7271], ["O", 0.3843, 0.7424, 0.0857], ["Si", 0.7123, 0.6559, 0.7111], ["Al", 0.9869, 0.2273, 0.6017], ["O", 0.8599, 0.3276, 0.2991], ["O", 0.6241, 0.0724, 0.4448], ["O", 0.2956, 0.161, 0.6503], ["O", 0.1729, 0.1073, 0.8092], ["O", 0.5617, 0.2021, 0.2736], ["Si", 0.4615, 0.6698, 0.6214], ["O", 0.905, 0.2824, 0.0986], ["Al", 0.7933, 0.3156, 0.0159], ["O", 0.2191, 0.7251, 0.7311], ["Al", 0.2698, 0.5997, 0.782], ["O", 0.5019, 0.3962, 0.1804], ["O", 0.8919, 0.2741, 0.507], ["Si", 0.5218, 0.0546, 0.8094], ["Al", 0.1232, 0.1822, 0.3848], ["Si", 0.948, 0.0633, 0.2857], ["Si", 0.6436, 0.9238, 0.1138], ["Si", 0.5883, 0.1624, 0.0398], ["Si", 0.4148, 0.8281, 0.1848], ["N", 0.4197, 0.8062, 0.6548], ["O", 0.8187, 0.0588, 0.9291], ["N", 0.0268, 0.1806, 0.2711], ["Si", 0.9631, 0.2971, 0.2145], ["O", 0.4992, 0.0366, 0.6726], ["O", 0.4657, 0.1999, 0.0835], ["O", 0.621, 0.871, 0.5831], ["O", 0.5018, 0.5677, 0.0515], ["Si", 0.883, 0.8748, 0.1312], ["O", 0.3638, 0.5779, 0.6608], ["Si", 0.8176, 0.2555, 0.4009], ["O", 0.524, 0.5908, 0.2738], ["N", 0.9404, 0.1523, 0.7213], ["N", 0.037, 0.9815, 0.8785], ["O", 0.5776, 0.6474, 0.6842], ["Si", 0.6981, 0.7908, 0.5013], ["Si", 0.5213, 0.9027, 0.662], ["Si", 0.0808, 0.4302, 0.7064], ["Si", 0.0081, 0.5269, 0.2486], ["O", 0.3345, 0.935, 0.1712], ["Si", 0.471, 0.2688, 0.1996], ["O", 0.5073, 0.7303, 0.9057], ["O", 0.3347, 0.6081, 0.9091], ["O", 0.9157, 0.6354, 0.8821], ["O", 0.7239, 0.0995, 0.7305], ["Si", 0.2941, 0.075, 0.7533], ["O", 0.8567, 0.9358, 0.7636], ["Si", 0.0858, 0.759, 0.2089], ["Si", 0.2764, 0.8234, 0.6644], ["Si", 0.7389, 0.1483, 0.8589], ["O", 0.3594, 0.2753, 0.274], ["N", 0.1441, 0.831, 0.111], ["O", 0.7571, 0.7087, 0.592], ["O", 0.3557, 0.4267, 0.4455], ["N", 0.1108, 0.3092, 0.6449], ["Si", 0.5835, 0.1935, 0.4056], ["Al", 0.8655, 0.503, 0.8439], ["O", 0.0493, 0.4015, 0.2217], ["Si", 0.4265, 0.6593, 0.9885], ["O", 0.6217, 0.7321, 0.4085], ["O", 0.6839, 0.5057, 0.1543], ["O", 0.8907, 0.5441, 0.1864], ["N", 0.2406, 0.2438, 0.4486], ["O", 0.6898, 0.2741, 0.4305], ["O", 0.9969, 0.9819, 0.3805], ["Si", 0.5022, 0.6851, 0.367], ["O", 0.9729, 0.4043, 0.7939], ["N", 0.4424, 0.6436, 0.4855], ["O", 0.7742, 0.8753, 0.4344], ["Si", 0.3603, 0.2997, 0.4077], ["Si", 0.1084, 0.0937, 0.942], ["O", 0.0408, 0.2072, 0.9368], ["O", 0.7743, 0.6707, 0.0436], ["Al", 0.7551, 0.0158, 0.4461], ["O", 0.6316, 0.0554, 0.1088], ["O", 0.9505, 0.7851, 0.2048], ["N", 0.0839, 0.1323, 0.5243], ["O", 0.4708, 0.2408, 0.4622], ["O", 0.1441, 0.7842, 0.3333], ["Si", 0.8311, 0.7255, 0.9318], ["Al", 0.9462, 0.2515, 0.8369], ["O", 0.0916, 0.622, 0.2072], ["Si", 0.1069, 0.9796, 0.7567], ["Al", 0.3306, 0.5475, 0.5099], ["Si", 0.1935, 0.2156, 0.5786], ["Si", 0.0497, 0.5786, 0.498], ["O", 0.5414, 0.869, 0.1759], ["O", 0.9269, 0.0001, 0.1695], ["N", 0.6004, 0.1278, 0.8984], ["Si", 0.2163, 0.943, 0.1037], ["Si", 0.1544, 0.746, 0.4584], ["O", 0.0318, 0.7126, 0.5075], ["N", 0.1932, 0.06, 0.0418], ["Si", 0.8466, 0.0536, 0.6943], ["N", 0.7238, 0.7417, 0.8302], ["N", 0.8009, 0.2708, 0.874], ["O", 0.1773, 0.4928, 0.7685], ["O", 0.8294, 0.1144, 0.3531], ["O", 0.8551, 0.0302, 0.5594], ["Al", 0.0043, 0.0039, 0.524], ["Si", 0.794, 0.5496, 0.0954], ["O", 0.8165, 0.4644, 0.9881], ["O", 0.5621, 0.9115, 0.8006], ["O", 0.0272, 0.5106, 0.6078], ["Si", 0.8985, 0.955, 0.8922], ["O", 0.2308, 0.8224, 0.5342], ["O", 0.6689, 0.2643, 0.0631], ["Si", 0.6118, 0.807, 0.8842], ["Si", 0.551, 0.5173, 0.1653], ["O", 0.6447, 0.8804, 0.9874], ["O", 0.9985, 0.5308, 0.3854], ["O", 0.7549, 0.8817, 0.1731], ["O", 0.1927, 0.605, 0.477], ["O", 0.0445, 0.94, 0.6464], ["N", 0.8807, 0.8495, 0.9859]]}, "structure_after_r2scan": {"lattice_angstrom": [[12.261, 0.239, -0.344], [0.239, 12.055, 0.008], [-0.344, 0.008, 11.846]], "sites_fractional": [["O", 0.4215, 0.7635, 0.3011], ["O", 0.3981, 0.0725, 0.8535], ["O", 0.7696, 0.5378, 0.7405], ["N", 0.2449, 0.9442, 0.7384], ["O", 0.4023, 0.7623, 0.0731], ["Si", 0.711, 0.6555, 0.7113], ["Al", 0.9903, 0.2292, 0.5983], ["O", 0.8571, 0.3283, 0.2919], ["O", 0.6335, 0.0794, 0.4534], ["O", 0.2916, 0.1617, 0.6667], ["O", 0.1725, 0.1044, 0.8248], ["O", 0.5527, 0.1872, 0.2706], ["Si", 0.4585, 0.6688, 0.6232], ["O", 0.9047, 0.2857, 0.0925], ["Al", 0.7894, 0.3184, 0.009], ["O", 0.2183, 0.7262, 0.7276], ["Al", 0.2698, 0.5992, 0.7811], ["O", 0.5129, 0.3892, 0.1814], ["O", 0.8882, 0.2717, 0.5025], ["Si", 0.5194, 0.0531, 0.8074], ["Al", 0.1272, 0.1752, 0.3821], ["Si", 0.9454, 0.0629, 0.2831], ["Si", 0.6424, 0.9254, 0.1197], ["Si", 0.5912, 0.1674, 0.0309], ["Si", 0.4243, 0.8348, 0.1866], ["N", 0.4145, 0.806, 0.6553], ["O", 0.8199, 0.0614, 0.9239], ["N", 0.0228, 0.1763, 0.2709], ["Si", 0.9612, 0.2967, 0.2138], ["O", 0.4902, 0.0361, 0.6692], ["O", 0.4692, 0.2066, 0.07], ["O", 0.608, 0.8683, 0.5802], ["O", 0.5013, 0.5686, 0.0574], ["Si", 0.8815, 0.8753, 0.1305], ["O", 0.3657, 0.5784, 0.6643], ["Si", 0.8136, 0.2563, 0.3913], ["O", 0.5295, 0.5758, 0.2833], ["N", 0.9455, 0.1551, 0.718], ["N", 0.0368, 0.9821, 0.8855], ["O", 0.5787, 0.6467, 0.6819], ["Si", 0.6913, 0.7921, 0.5035], ["Si", 0.5131, 0.9012, 0.659], ["Si", 0.0809, 0.4321, 0.7089], ["Si", 0.012, 0.5246, 0.2488], ["O", 0.332, 0.9339, 0.1835], ["Si", 0.4687, 0.2668, 0.1939], ["O", 0.5113, 0.7188, 0.8955], ["O", 0.3344, 0.6134, 0.9121], ["O", 0.9159, 0.6334, 0.8889], ["O", 0.7302, 0.106, 0.7167], ["Si", 0.29, 0.0728, 0.7685], ["O", 0.8618, 0.9387, 0.7574], ["Si", 0.0892, 0.7523, 0.2039], ["Si", 0.2738, 0.8257, 0.6675], ["Si", 0.7384, 0.1523, 0.8483], ["O", 0.3592, 0.2812, 0.2656], ["N", 0.1482, 0.8237, 0.1094], ["O", 0.7562, 0.7111, 0.5973], ["O", 0.3405, 0.4231, 0.4456], ["N", 0.111, 0.3136, 0.6397], ["Si", 0.585, 0.1961, 0.4044], ["Al", 0.8684, 0.5031, 0.8461], ["O", 0.0492, 0.3955, 0.228], ["Si", 0.4322, 0.6637, 0.9856], ["O", 0.6188, 0.7235, 0.4129], ["O", 0.6879, 0.5064, 0.1552], ["O", 0.8929, 0.5436, 0.1865], ["N", 0.2473, 0.2321, 0.4475], ["O", 0.6872, 0.28, 0.4137], ["O", 0.9966, 0.9789, 0.3804], ["Si", 0.5028, 0.6744, 0.3705], ["O", 0.9763, 0.4053, 0.7946], ["N", 0.4383, 0.6374, 0.4852], ["O", 0.7628, 0.8743, 0.4369], ["Si", 0.3575, 0.2974, 0.4039], ["Si", 0.1039, 0.0945, 0.9524], ["O", 0.0373, 0.21, 0.9418], ["O", 0.7743, 0.6741, 0.0452], ["Al", 0.7597, 0.016, 0.4413], ["O", 0.634, 0.0567, 0.1007], ["O", 0.9563, 0.7839, 0.2022], ["N", 0.0896, 0.1323, 0.5245], ["O", 0.4757, 0.2473, 0.4598], ["O", 0.1464, 0.7783, 0.3316], ["Si", 0.8306, 0.7254, 0.9337], ["Al", 0.9428, 0.2542, 0.8353], ["O", 0.0933, 0.6143, 0.2036], ["Si", 0.108, 0.9787, 0.7665], ["Al", 0.3294, 0.5457, 0.511], ["Si", 0.1958, 0.2164, 0.5795], ["Si", 0.0495, 0.5861, 0.5023], ["O", 0.5447, 0.8858, 0.192], ["O", 0.9235, 0.0004, 0.1642], ["N", 0.6031, 0.133, 0.8859], ["Si", 0.2133, 0.9373, 0.1127], ["Si", 0.1507, 0.7484, 0.461], ["O", 0.03, 0.7209, 0.5048], ["N", 0.1865, 0.0602, 0.0604], ["Si", 0.8526, 0.0587, 0.6885], ["N", 0.7217, 0.7421, 0.8306], ["N", 0.7982, 0.2741, 0.8649], ["O", 0.1802, 0.4923, 0.771], ["O", 0.8265, 0.1144, 0.344], ["O", 0.8635, 0.0323, 0.5527], ["Al", 0.0102, 0.0058, 0.5253], ["Si", 0.7919, 0.5502, 0.0953], ["O", 0.8112, 0.4669, 0.985], ["O", 0.5598, 0.9089, 0.8007], ["O", 0.0239, 0.521, 0.613], ["Si", 0.9002, 0.9554, 0.891], ["O", 0.2229, 0.8317, 0.5344], ["O", 0.672, 0.2654, 0.0566], ["Si", 0.609, 0.8007, 0.8855], ["Si", 0.5571, 0.5106, 0.1696], ["O", 0.6319, 0.8691, 0.9969], ["O", 0.0036, 0.5339, 0.3865], ["O", 0.7586, 0.8824, 0.1771], ["O", 0.1901, 0.6085, 0.4874], ["O", 0.0477, 0.9396, 0.6513], ["N", 0.8776, 0.8505, 0.9842]]}, "run_times": ["r²SCAN and HSE06 on the channel in our DFT code, 2 runs (3 to 12 atoms): 8 to 30 s each on 16 vCPUs (AMD EPYC, Intel Xeon).", "melt, quench and vibrations of the glass with PET-MAD, 6 runs (120 atoms): 2,501 to 3,074 s each on 4 vCPUs (AMD EPYC).", "r²SCAN relaxation of the glass in our DFT code, 6 runs (120 atoms): 108 to 483 s each on 16 vCPUs (AMD EPYC, Intel Xeon).", "levels of the glass in our DFT code, once with HSE06 and twice with dielectric-dependent PBE0, 6 runs (120 atoms): 172 to 740 s each on 16 vCPUs (AMD EPYC, Intel Xeon).", "melt and quench of the film with PET-MAD, 16 runs (148 atoms): 1,527 to 3,148 s each on 4 vCPUs (AMD EPYC, Intel Xeon).", "relaxation of the sheet on the film with PET-MAD and D3, 16 runs (184 atoms): 386 to 922 s each on 4 vCPUs (AMD EPYC, Intel Xeon).", "r²SCAN+rVV10 relaxation of the stack in our DFT code, 16 runs (184 atoms): 56 to 193 s each on 16 vCPUs (AMD EPYC, Intel Xeon)."]}